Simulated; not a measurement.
{"formula": "La4O4ICl3", "space_group": "P4mm", "property": "refractive index and optical absorption", "method": {"name": "r²SCAN+rVV10 by independent particles, moved to HSE06's gap, without excitons, local fields, phonons or spin–orbit coupling", "program": "dft", "known_error": "In our tests on 54 crystals with direct gaps over 1.2 eV, it missed the refractive index measured below the gap by 3% on average, while Abbe numbers were about a quarter too high, and absorption near the edge was often only half the measured."}, "notes": ["If p, d or f levels of I form a band edge, spin–orbit coupling mixes them, which can brighten a weak or forbidden transition, though not one that parity forbids, and can shrink the spread between polarisations. r²SCAN+rVV10 misplaces the f levels of La, so the transitions from or to them are unreliable.", "The remaining notes are on the crystal's structure and ground state.", "The gap in r²SCAN+rVV10 is typically 20 to 30% too narrow, by our tests.", "With spin–orbit coupling a gap in r²SCAN+rVV10 is usually too narrow, so it needn't be nearer the real one than the gap without."], "caution": "Some of these results are doubtful; see the notes after them.", "structure": {"cell": {"a": 4.109, "c": 14.913}, "sites": [["La", "1a", 0, 0, 0], ["La", "1a", 0, 0, 0.4616], ["La", "1b", 0.5, 0.5, 0.162], ["La", "1b", 0.5, 0.5, 0.6236], ["O", "2c", 0.5, 0, 0.0826], ["O", "2c", 0.5, 0, 0.5443], ["I", "1a", 0, 0, 0.7499], ["Cl", "1a", 0, 0, 0.2542], ["Cl", "1b", 0.5, 0.5, 0.3753], ["Cl", "1b", 0.5, 0.5, 0.9127]], "relaxed_in": "r²SCAN+rVV10", "starting_structure": "a calculated one, made by putting other elements into a structure from the Materials Project or the Crystallography Open Database and relaxing it with the learned potential PET-OMat"}, "values": {"refractive_index_at_long_wavelengths": 2.03, "electronic_permittivity": 4.1, "refractive_index_at_589_nm": 2.07, "refractive_index_at_589_nm_by_polarisation": {"across c": 2.08, "along c": 2.04}, "birefringence_at_long_wavelengths": 0.037, "birefringence_at_589_nm": 0.039, "abbe_number": 36, "onset_of_direct_absorption_at_1_per_μm_eV": 5.25, "onset_above_band_gap_eV": 0.43, "onset_of_direct_absorption_at_10_per_μm_eV": 6.06, "direct_absorption_at_589_nm_per_μm": 0, "efficiency_of_an_ideal_solar_cell_0.5_μm_thick_by_direct_absorption_percent": 0.0}, "ground_state": {"method": "r²SCAN+rVV10", "program": "dft", "energy_above_hull_meV_per_atom": 12, "magnetic_order": "none"}, "notes_on_the_results": {"notes": ["Every transition is moved up by 0.93 eV, which makes the least direct gap 4.82 eV, as in HSE06. That is also its band gap.", "The transition across r²SCAN+rVV10's least direct gap, at Γ, is weak: its Kane energy 2|p|²/m is 0.43 eV, as a mean over polarisations (0.65 across c and 0.00 along c). That is summed over the 2 transitions within about 0.03 eV of the lowest. The first transition at that point whose mean Kane energy is 1 eV or more lies 1.58 eV higher.", "Direct absorption that is under 1 per μm, but can still matter in a thick piece, begins at the least direct gap of 4.82 eV.", "Some polarisation reaches 1 per μm at 5.19 eV, and at 5.92 eV all of them do, a spread of 0.73 eV. By axis, it is first reached at 5.19 eV across c and 5.92 eV along c.", "Up to 12 eV, the mean ε₂, smoothed by 0.1 eV, has peaks of 6.1 at 7.9 eV and 6.8 at 9.7 eV.", "Spin–orbit coupling, which is left out, narrows the least direct gap by 0.33 eV, and may move the onsets by as much.", "The onsets share the error of HSE06's gap. In our tests on crystals other than halides to which it gave 4 to 6 eV, HSE06 missed 14 measured band gaps by 0.4 eV on average, nearly always too narrow, and 28 edges of absorption by as much, either way.", "The remaining notes are on the crystal's structure and ground state.", "The crystal's strongest bonds, judged by their lengths, formed layers before its relaxation, and now form a three-dimensional network."]}, "run_times": {"this_property": ["HSE06 single point with band energies (12 atoms, 36 k-points, bands at 2 k-points): 11 s on 16 vCPUs (AMD EPYC).", "r²SCAN+rVV10 single point with independent-particle optics (12 atoms, 64 k-points, 16-point k-mesh for the optics, 150 bands, k·p interpolation between the k-points): 79 s on 4 vCPUs (Intel Xeon).", "r²SCAN+rVV10 single point with independent-particle optics (12 atoms, 64 k-points, 1 k-point for the optics, 74 empty bands): 44 s on 4 vCPUs (Intel Xeon).", "Together these used 11 vCPU-minutes."]}}